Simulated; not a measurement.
{"material": "amorphous SiO₂/largely crystalline HfO₂ with an oxide layer of 50% W and 50% Zr, at 10.9×10¹⁴ cations/cm²", "family": "thinner and thicker dipole layers between amorphous silica and largely crystalline hafnia", "design": {"dopant": "Zr", "codopant": "W", "share": 50, "cations": 12}, "added_cations_1e14_per_cm2": {"W": 5.44, "Zr": 5.44}, "method": "Learned potentials made this structure. NEP89 quenched the two films, and PET-MAD relaxed them, and then, with every mass set to 25 u, melted the middle of the stack at 5000 K, held it at 3200 K for 4.5 ps, cooled it to 1400 K in 9 ps and then to 100 K, and relaxed it. r²SCAN at 500 eV (PAW, Γ point, dipole correction) then relaxed it for up to 12 steps, towards 0.12 eV/Å. Atoms tagged 0 stayed where the potentials put them, and those tagged 2 moved as one body. The undoped stacks' and crystalline oxides' values were calculated beforehand in the DFT code, with the same PAW files. A threshold shift is the vacuum step of a blank, which is the same stack with a layer of HfO₂, less this stack's. The blank's layer has as many cations as this one. What HSE06 adds to the blank is taken from a blank with eight. No cell was tested for whether bonds still join the silica to the hafnia.", "check_against_measurements": "At this dose the method failed its check. With La, Al and Y, mean shifts from the blank were 0.37 V off, where predicting no shift gives 0.29, though the three came out in the measured order. From the stack with no layer, which wasn't the check's zero, they were 0.20 V off. The measured values were interpolated or scaled from other doses, and the other elements and quantities are unchecked at this one. No measured shift was compared for W. No measured shift was compared for Zr.", "limits": "There is no silicon channel, gate metal or fixed charge, and the layer was put at the interface by hand. The potentials have no explicit long-range electrostatics. PET-MAD's energies favour large dipoles more than r²SCAN's do, so it probably exaggerates differences between layers. The slab's free faces can set its gap. The melt's height is fixed by an assumed volume for each oxide, which the added thickness mostly repeats.", "note": "This is one small glass. Its step scatters from glass to glass by 0.6 to 1.2 V, depending on the layer, so only the mean of many is a prediction. A state's shares are as the DFT code divides it among the atoms, and another division would give other shares.", "zero_of_the_shifts": "The blank only adds HfO₂ to HfO₂, which should shift nothing, yet its vacuum step lies 0.41 ± 0.05 V from that of the stack with no layer, for an unknown cause. So the zero of these shifts is unsure by about that much, and those from the blank were mostly more negative than the measured ones. This layer's mean shift is negative from the blank and positive from the stack with no layer, so the calculation doesn't show which way it moves a threshold.", "threshold_shift_of_all_cells_V": {"mean": -0.16, "standard_error": 0.068, "cells": 128, "mean_from_the_stack_with_no_layer": 0.25}, "r2SCAN": {"vacuum_step_hafnia_less_silica_eV": -1.574, "slab_gap_eV": 2.582, "highest_filled_state_shares": {"O": 0.94, "Si": 0.02, "Hf": 0.0, "Zr": 0.02, "W": 0.01}, "lowest_empty_state_shares": {"O": 0.36, "Si": 0.0, "Hf": 0.07, "Zr": 0.0, "W": 0.56}, "threshold_shift_V": -0.676, "largest_force_left_eV_per_angstrom": 0.106, "dopants": {"W": {"effective_coordination_number": 4.7, "oxygen_bond_angstrom": 1.841, "share_of_its_oxygens_on_Si": 0.07, "share_of_its_oxygens_on_Hf": 0.63}, "Zr": {"effective_coordination_number": 4.89, "oxygen_bond_angstrom": 2.052, "share_of_its_oxygens_on_Si": 0.2, "share_of_its_oxygens_on_Hf": 0.25}}, "Si_O_Si_bridges": 45, "oxygens_on_one_Si": 6, "O_O_bonds": 0}, "structure_from_the_learned_potentials": {"cell_angstrom": [10.5, 10.5, 32.0], "elements": "O O O O O Si Si Si Si O Si Si O O O O O O O O Si Si O O Si Si O O O O Si O O Si Si O O Si O O Si Si Si Si O Si O O O O O O Si Si O O O Si O O O O O Si O O O O O Si O O Hf O Hf Hf Hf Hf O O O O O O O O O O O Hf O O O O O O O O O O O O O O Hf Hf Hf O O O O O Hf Hf Hf O O O O O Hf Hf Hf Hf Hf Hf O Hf O Hf Hf O O O O O Hf Hf O O Hf O O O O O Zr O O O O O O Zr O O O O O W O O W O O O O O O O Zr O Zr O O W O O W O O Zr W W Zr O", "tags": "011010011110010011100101011000111100001111111011100001110000000000111001221111211121211221222121121212211212212121211212122122221122111121222112111111111111111111111111111111111111111111", "positions_angstrom": [[1.5, 6.109, 8.785], [9.488, 2.7, 13.218], [10.206, 9.756, 11.946], [9.453, 1.032, 5.458], [0.909, 4.299, 14.054], [4.208, 8.184, 6.464], [9.647, 2.476, 6.253], [8.797, 9.487, 12.666], [0.948, 8.788, 11.538], [4.514, 9.565, 11.056], [7.087, 4.023, 9.701], [3.072, 6.487, 8.652], [7.533, 4.379, 8.155], [9.547, 5.359, 12.669], [8.498, 3.562, 5.84], [2.8, 2.696, 7.778], [1.903, 1.488, 9.859], [0.584, 7.353, 12.264], [5.694, 7.199, 11.655], [9.347, 2.106, 7.816], [7.524, 4.675, 6.568], [9.627, 6.749, 11.821], [7.769, 8.031, 7.897], [3.012, 3.614, 10.706], [6.704, 9.218, 7.927], [0.278, 7.128, 9.142], [8.094, 0.504, 12.313], [3.265, 4.152, 5.693], [8.193, 6.123, 6.184], [9.105, 8.671, 5.657], [1.824, 2.554, 11.09], [10.231, 0.252, 19.51], [9.157, 0.618, 9.956], [10.396, 3.926, 12.773], [9.963, 10.041, 5.97], [0.976, 9.902, 5.45], [5.645, 8.907, 6.742], [2.952, 1.328, 8.642], [6.602, 0.526, 10.327], [0.574, 3.59, 11.338], [6.177, 5.674, 12.02], [4.964, 8.076, 10.478], [7.943, 1.223, 10.84], [4.574, 3.368, 10.963], [9.696, 6.511, 10.205], [2.338, 2.895, 6.221], [10.006, 5.266, 20.072], [3.779, 7.005, 10.054], [7.17, 5.277, 10.746], [3.351, 7.867, 7.817], [0.69, 3.065, 6.089], [9.98, 10.101, 7.592], [4.397, 5.188, 6.331], [5.015, 0.491, 10.451], [5.888, 8.647, 9.256], [5.026, 4.496, 12.02], [5.934, 4.643, 6.128], [2.359, 10.478, 6.065], [3.961, 5.355, 7.9], [3.424, 9.337, 5.644], [2.252, 0.192, 7.698], [2.692, 1.472, 5.471], [4.458, 0.77, 8.906], [8.807, 7.499, 6.79], [10.143, 7.243, 7.653], [4.354, 6.725, 5.716], [0.904, 8.446, 9.922], [7.89, 2.811, 10.497], [5.527, 3.542, 9.647], [9.003, 0.622, 8.374], [7.481, 0.161, 7.944], [2.195, 9.474, 12.247], [3.929, 5.011, 26.121], [5.079, 3.26, 26.546], [8.433, 8.062, 22.494], [8.25, 1.83, 22.496], [9.218, 7.268, 19.457], [4.919, 5.303, 18.343], [10.329, 3.27, 26.55], [7.596, 7.527, 20.65], [3.633, 3.272, 16.69], [1.524, 3.452, 22.939], [2.637, 3.268, 26.496], [8.821, 4.736, 15.563], [5.4, 5.011, 24.732], [9.368, 6.427, 22.665], [1.444, 10.153, 22.936], [5.398, 8.513, 24.729], [10.326, 10.269, 26.545], [5.207, 9.084, 18.14], [7.884, 10.267, 26.495], [7.926, 8.517, 24.538], [5.4, 1.514, 24.727], [4.051, 6.828, 22.437], [2.634, 10.264, 26.492], [5.128, 5.133, 20.606], [9.466, 3.265, 22.184], [2.678, 1.52, 24.537], [4.607, 8.763, 21.081], [2.676, 8.518, 24.533], [1.84, 9.077, 20.747], [5.076, 10.263, 26.542], [5.074, 6.761, 26.544], [5.766, 5.163, 16.592], [1.321, 4.768, 18.931], [1.264, 10.27, 25.019], [2.792, 1.675, 22.427], [7.927, 5.016, 24.54], [10.325, 6.766, 26.546], [0.925, 4.714, 16.823], [7.882, 6.77, 26.495], [5.446, 7.192, 18.95], [6.518, 3.264, 25.02], [5.674, 6.988, 21.122], [1.268, 3.27, 25.021], [5.02, 3.207, 18.914], [2.415, 3.036, 19.281], [7.929, 1.519, 24.539], [6.654, 10.084, 22.724], [7.886, 3.267, 26.497], [5.669, 3.165, 21.083], [3.927, 8.512, 26.118], [9.177, 8.516, 26.123], [0.024, 4.94, 22.104], [6.514, 6.763, 25.021], [9.18, 5.016, 26.124], [2.633, 6.768, 26.488], [3.932, 1.513, 26.121], [1.541, 6.65, 22.92], [3.037, 5.118, 22.494], [6.515, 10.265, 25.02], [0.149, 8.518, 24.733], [6.679, 7.029, 22.876], [4.399, 1.431, 20.855], [8.296, 5.751, 18.264], [1.634, 7.204, 15.792], [9.181, 1.519, 26.124], [2.891, 8.584, 22.423], [0.15, 1.522, 24.733], [2.678, 5.013, 24.535], [1.263, 6.767, 25.017], [9.404, 0.082, 22.23], [0.749, 9.571, 17.172], [0.148, 5.017, 24.731], [10.308, 2.263, 15.856], [3.294, 8.489, 17.803], [6.965, 4.391, 15.185], [3.026, 5.627, 18.321], [10.139, 3.061, 18.649], [8.502, 9.714, 14.245], [6.32, 8.898, 16.607], [0.709, 7.025, 18.512], [0.524, 0.156, 14.413], [10.435, 5.765, 15.346], [3.124, 9.741, 14.775], [7.517, 3.843, 20.23], [8.805, 0.379, 16.557], [9.38, 7.4, 15.57], [7.191, 2.432, 14.823], [8.525, 4.029, 18.777], [7.611, 3.202, 17.571], [6.17, 9.935, 19.705], [5.515, 10.473, 21.332], [3.988, 10.413, 22.656], [6.758, 5.525, 13.517], [2.769, 1.836, 14.589], [4.664, 1.78, 11.401], [1.839, 1.597, 17.3], [8.5, 7.907, 12.241], [8.773, 8.563, 18.138], [1.681, 3.004, 15.663], [6.881, 1.422, 21.016], [8.83, 1.403, 14.6], [1.382, 1.319, 21.085], [4.027, 3.339, 22.355], [3.582, 2.231, 18.13], [6.662, 3.124, 22.867], [4.285, 0.565, 18.067], [0.401, 10.224, 21.108], [9.917, 8.468, 20.992], [1.895, 1.624, 12.359], [10.383, 1.093, 17.596], [2.144, 0.235, 13.753], [1.642, 8.064, 17.316], [8.286, 8.903, 16.25], [1.826, 5.063, 20.913]]}, "structure_after_r2SCAN": {"cell_angstrom": [10.5, 10.5, 32.0], "elements": "O O O O O Si Si Si Si O Si Si O O O O O O O O Si Si O O Si Si O O O O Si O O Si Si O O Si O O Si Si Si Si O Si O O O O O O Si Si O O O Si O O O O O Si O O O O O Si O O Hf O Hf Hf Hf Hf O O O O O O O O O O O Hf O O O O O O O O O O O O O O Hf Hf Hf O O O O O Hf Hf Hf O O O O O Hf Hf Hf Hf Hf Hf O Hf O Hf Hf O O O O O Hf Hf O O Hf O O O O O Zr O O O O O O Zr O O O O O W O O W O O O O O O O Zr O Zr O O W O O W O O Zr W W Zr O", "tags": "011010011110010011100101011000111100001111111011100001110000000000111001221111211121211221222121121212211212212121211212122122221122111121222112111111111111111111111111111111111111111111", "positions_angstrom": [[1.5, 6.109, 8.785], [9.56, 2.853, 13.131], [10.244, 9.865, 11.876], [9.453, 1.032, 5.458], [1.067, 4.419, 13.896], [4.208, 8.184, 6.464], [9.647, 2.476, 6.253], [8.863, 9.603, 12.644], [0.992, 8.915, 11.459], [4.544, 9.569, 11.062], [7.092, 4.04, 9.691], [3.072, 6.487, 8.652], [7.533, 4.379, 8.155], [9.644, 5.504, 12.662], [8.498, 3.562, 5.84], [2.8, 2.696, 7.778], [1.918, 1.523, 9.864], [0.642, 7.5, 12.236], [5.712, 7.204, 11.646], [9.347, 2.106, 7.816], [7.524, 4.675, 6.568], [9.682, 6.886, 11.811], [7.769, 8.031, 7.897], [3.043, 3.682, 10.669], [6.704, 9.218, 7.927], [0.304, 7.17, 9.123], [8.133, 0.6, 12.309], [3.265, 4.152, 5.693], [8.193, 6.123, 6.184], [9.105, 8.671, 5.657], [1.816, 2.661, 11.026], [10.499, 0.491, 19.396], [9.149, 0.629, 9.951], [10.482, 4.06, 12.678], [9.963, 10.041, 5.97], [0.976, 9.902, 5.45], [5.645, 8.907, 6.742], [2.952, 1.328, 8.642], [6.599, 0.563, 10.346], [0.585, 3.736, 11.204], [6.208, 5.684, 12.0], [4.977, 8.081, 10.476], [7.946, 1.267, 10.823], [4.589, 3.385, 10.962], [9.719, 6.612, 10.209], [2.338, 2.895, 6.221], [10.246, 5.475, 19.927], [3.788, 7.01, 10.05], [7.182, 5.303, 10.714], [3.351, 7.867, 7.817], [0.69, 3.065, 6.089], [9.98, 10.101, 7.592], [4.397, 5.188, 6.331], [5.012, 0.502, 10.452], [5.9, 8.656, 9.261], [5.071, 4.489, 12.032], [5.934, 4.643, 6.128], [2.359, 10.478, 6.065], [3.961, 5.355, 7.9], [3.424, 9.337, 5.644], [2.252, 0.192, 7.698], [2.692, 1.472, 5.471], [4.458, 0.77, 8.906], [8.807, 7.499, 6.79], [10.143, 7.243, 7.653], [4.354, 6.725, 5.716], [0.946, 8.507, 9.861], [7.912, 2.846, 10.484], [5.542, 3.54, 9.65], [9.003, 0.622, 8.374], [7.481, 0.161, 7.944], [2.234, 9.656, 12.114], [4.202, 5.266, 25.981], [5.352, 3.515, 26.406], [8.705, 8.318, 22.361], [8.504, 2.071, 22.353], [9.499, 7.497, 19.366], [5.154, 5.573, 18.251], [10.602, 3.524, 26.41], [7.865, 7.779, 20.528], [3.891, 3.438, 16.467], [1.79, 3.71, 22.793], [2.91, 3.522, 26.357], [9.025, 4.939, 15.436], [5.673, 5.266, 24.592], [9.636, 6.678, 22.513], [1.705, 10.386, 22.8], [5.672, 8.768, 24.59], [10.599, 10.523, 26.405], [5.422, 9.329, 18.027], [8.157, 10.522, 26.356], [8.199, 8.771, 24.398], [5.673, 1.769, 24.587], [4.316, 7.088, 22.311], [2.908, 10.519, 26.353], [5.394, 5.392, 20.49], [9.723, 3.499, 22.051], [2.952, 1.774, 24.398], [4.854, 9.026, 20.954], [2.95, 8.773, 24.393], [2.116, 9.329, 20.601], [5.35, 10.518, 26.403], [5.347, 7.016, 26.405], [5.961, 5.409, 16.498], [1.568, 5.013, 18.773], [1.538, 10.524, 24.88], [3.062, 1.949, 22.288], [8.201, 5.27, 24.4], [10.598, 7.02, 26.406], [1.162, 4.903, 16.652], [8.156, 7.024, 26.356], [5.669, 7.461, 18.85], [6.791, 3.518, 24.88], [5.94, 7.254, 21.003], [1.541, 3.524, 24.882], [5.23, 3.468, 18.767], [2.641, 3.291, 19.1], [8.202, 1.774, 24.399], [6.933, 10.349, 22.586], [8.159, 3.522, 26.357], [5.922, 3.422, 20.947], [4.2, 8.767, 25.978], [9.45, 8.771, 25.984], [0.281, 5.178, 21.953], [6.787, 7.018, 24.881], [9.454, 5.27, 25.984], [2.906, 7.023, 26.349], [4.206, 1.768, 25.981], [1.8, 6.882, 22.776], [3.297, 5.383, 22.344], [6.789, 10.519, 24.88], [0.422, 8.773, 24.594], [6.949, 7.296, 22.752], [4.653, 1.688, 20.716], [8.55, 6.022, 18.132], [1.842, 7.384, 15.636], [9.454, 1.773, 25.985], [3.157, 8.834, 22.281], [0.424, 1.777, 24.594], [2.951, 5.268, 24.396], [1.536, 7.022, 24.877], [9.666, 0.326, 22.102], [0.949, 9.782, 17.023], [0.422, 5.272, 24.592], [10.533, 2.443, 15.721], [3.527, 8.713, 17.62], [7.154, 4.504, 15.172], [3.267, 5.864, 18.162], [10.334, 3.284, 18.491], [8.655, 9.853, 14.224], [6.548, 9.125, 16.52], [0.966, 7.259, 18.37], [0.633, 0.266, 14.361], [10.634, 5.958, 15.193], [3.198, 9.81, 14.658], [7.755, 4.094, 20.071], [9.012, 0.592, 16.491], [9.638, 7.6, 15.549], [7.35, 2.542, 14.809], [8.749, 4.29, 18.608], [7.788, 3.507, 17.4], [6.418, 10.183, 19.579], [5.778, 10.739, 21.202], [4.26, 10.673, 22.525], [6.854, 5.549, 13.465], [2.948, 1.919, 14.473], [4.628, 1.79, 11.398], [2.076, 1.817, 17.17], [8.549, 8.023, 12.244], [9.044, 8.829, 18.102], [1.903, 3.188, 15.489], [7.137, 1.678, 20.865], [8.992, 1.547, 14.534], [1.656, 1.567, 20.96], [4.288, 3.605, 22.215], [3.815, 2.476, 17.957], [6.925, 3.37, 22.72], [4.517, 0.809, 17.95], [0.673, 10.468, 20.987], [10.209, 8.708, 20.88], [1.827, 1.808, 12.351], [10.623, 1.31, 17.472], [2.233, 0.349, 13.667], [1.871, 8.284, 17.137], [8.523, 9.098, 16.224], [2.086, 5.31, 20.755]]}, "run_times": ["melt and quench of 2 cells with the learned potential PET-MAD, 64 runs (186 atoms): 4,592 to 6,851 s each on 4 vCPUs (AMD EPYC).", "r²SCAN relaxation, 128 runs (186 atoms): 148 to 1,033 s each on 16 vCPUs (AMD EPYC, Intel Xeon).", "HSE06 single point, 4 runs (186 atoms): 611 to 1,264 s each on 16 vCPUs (AMD EPYC, Intel Xeon)."]}